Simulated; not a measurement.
{"formula": "Co2NiPt9", "space_group": "P4/mmm", "property": "magnetic moments under pressure", "method": {"name": "r²SCAN, from cells of slightly less and more volume with the shape and atoms relaxed, at 0 K", "program": "dft", "known_error": "In our tests of r²SCAN on three strongly magnetic metals, the net moment's fall with pressure was within 12% of the measured one in two of them, but three times too small in YFe₂, and in 29 crystals whose d ln m/d ln V was 1 or more, another meta-GGA found no magnetic order in half, and typically differed by a factor of two in the rest."}, "notes": ["The values leave out spin–orbit coupling.", "The remaining notes are on the crystal's structure and ground state.", "r²SCAN puts the magnetic metals Cr, Fe and Co too low in energy beside many of their compounds, so one that has been made can seem unstable, most of all where that element is among its competing phases.", "r²SCAN can give a metal moments that are too large, or that the real one lacks, and can choose the wrong order."], "caution": "Some of these results are doubtful; see the notes after them.", "values": {"log_moment_slope_with_log_volume": 0.76, "hydrostatic_bulk_modulus_GPa": 245}, "structure": {"cell": {"a": 3.862, "c": 11.598}, "sites": [["Co", "2g", 0, 0, 0.3311], ["Ni", "1a", 0, 0, 0], ["Pt", "1c", 0.5, 0.5, 0], ["Pt", "2e", 0, 0.5, 0.5], ["Pt", "2h", 0.5, 0.5, 0.3333], ["Pt", "4i", 0, 0.5, 0.1665]], "relaxed_in": "r²SCAN", "starting_structure": "a calculated one from the Alexandria database"}, "ground_state": {"method": "r²SCAN", "program": "dft", "energy_above_hull_meV_per_atom": 3, "magnetic_order": "ferromagnetic"}, "notes_on_the_results": {"notes": ["With 2% less and more volume (steps of 0.02 in ln V), and the shape and atoms relaxed, in the same magnetic order, the pressure changes by +5.16 and −4.64 GPa, which is a bulk modulus of 245 GPa. Each 1% of volume changes a by 0.34% and c by 0.33%.", "The integral of the spin density's size, which is 0.71 μB per atom, changes by −1.52% when squeezed and by +1.50% when stretched, so d ln m/d ln V is 0.76. The net moment changes by −0.111 and +0.109 μB per formula unit.", "Its elastic constants didn't settle whether the structure is mechanically stable, and these results are for it with its symmetry kept."]}, "run_times": {"this_property": ["r²SCAN relaxation in a fixed cell, 5 runs (12 atoms, 486 k-points, spin-polarised): from 30 s (2 steps) to 66 s (3 steps) on 16 vCPUs (Intel Xeon), summing to 3.9 min."]}}